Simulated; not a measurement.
{"formula": "RbCd(CO3)F", "space_group": "P-6c2", "property": "lattice thermal conductivity", "of": {"temperature_K": 300}, "method": {"name": "the phonons' Boltzmann equation with three-phonon, four-phonon and isotope scattering, and wave-like tunnelling between branches, on forces from r²SCAN", "program": "The DFT code, phono3py 4.13 and FourPhonon 1.3, with our own scripts for the force constants", "known_error": "In our tests near 300 K, some in PBEsol, crystals that were too anharmonic for this method or had imaginary modes came out at 0.3 to 4 times the measured value."}, "notes": ["Wavevectors q are in the reciprocal axes of the conventional cell.", "The remaining notes are on the crystal's structure and ground state.", "The gap in r²SCAN is typically 20 to 30% too narrow, by our tests."], "caution": "Some of these results are doubtful; see the notes after them.", "values": {"conductivity_W_per_m_K": null}, "structure": {"cell": {"a": 5.215, "c": 9.093}, "sites": [["Rb", "2a", 0, 0, 0], ["Cd", "2d", "1/3", "2/3", 0.25], ["C", "2f", "2/3", "1/3", 0.25], ["O", "6k", 0.3952, 0.1231, 0.25], ["F", "2c", "1/3", "2/3", 0]], "relaxed_in": "r²SCAN", "starting_structure": "a measured one from the Crystallography Open Database"}, "ground_state": {"method": "r²SCAN", "program": "dft", "energy_above_hull_meV_per_atom": 0, "magnetic_order": "none"}, "notes_on_the_results": {"notes": ["The conductivity isn't settled, since the calculation gives its phonons a mean width of 8.6% of their frequencies, which is too wide for the method, whose limit is 8%. That width may be the method's error, since the crystal has stiff bonds, with phonons up to 1516 cm⁻¹, and where such bonds swing, as in a molecular ion, this method can overstate four-phonon scattering. Without four-phonon scattering, whose calculated rates are unsure once they are so high, the mean width would be 5.1%. The fitted force constants give no imaginary phonon.", "The solution itself came to 1.20 W/(m K), as a mean over directions. That and the figures below may be far off, and count as no values. In our tests, crystals that were too anharmonic mostly came out at 0.4 to 0.9 times their measured conductivities, but CuI at 4 times. The force constants were fitted to the forces in 86 randomly displaced supercells, with Born charges found by perturbation theory with r²SCAN.", "By direction, the solution came to 0.91 W/(m K) in the plane of a and b, and 1.78 along c.", "The heat capacity is 1.99 MJ/(m³ K). In displacements as large as classical thermal motion's, the cubic forces are 15% of the harmonic ones. The strongest bonds set that figure, which says little of a loosely held atom. Over all the modes, most of which carry little heat, the phonons' widths are on average 8.6% of their frequencies, and would be 5.1% without four-phonon scattering. Four-phonon collisions make 29% of the scattering of those that carry the heat.", "Half of the heat is carried by phonons below 40 cm⁻¹, and nine tenths below 131, in a spectrum that reaches 1516 and whose widest gap runs from 1088 to 1430. Half is carried by free paths of over 8.5 nm, in modes that hold 1.1% of the heat capacity. Half is carried by phonons that are faster than 2.0 km/s, and half by those that live longer than 3.4 ps. These medians follow whichever modes still carry the heat, so more scattering can raise them.", "By frequency, in steps of 25 cm⁻¹ from zero, the shares of the heat are 19, 41, 14, 8, 7, 3, 0, 0, 1 and 2%, with 4% above 250. By branch, counted from the lowest at each wavevector, the first 6 carry 20, 22, 24, 3, 6 and 1%, and the other 36 together 24%.", "These are the 8 modes with the largest shares of the heat on this mesh of 605 wavevectors, each with its number of equivalent wavevectors, its frequency, speed and lifetime, and their joint share: branch 3 at q = (1/11, 0, 0), ×6, 27 cm⁻¹, 3.9 km/s, 14 ps, 7.2%; branch 3 at q = (1/11, 0, 1/5), ×12, 40 cm⁻¹, 4.0 km/s, 6.2 ps, 6.4%; branch 2 at q = (1/11, 0, 1/5), ×12, 24 cm⁻¹, 2.3 km/s, 13 ps, 4.4%; branch 3 at q = (0, 0, 1/5), ×2, 34 cm⁻¹, 4.5 km/s, 14 ps, 4.0%; branch 2 at q = (1/11, 0, 0), ×6, 14 cm⁻¹, 2.1 km/s, 25 ps, 3.6%; branch 1 at q = (1/11, 0, 1/5), ×12, 19 cm⁻¹, 1.9 km/s, 14 ps, 3.5%; branch 1 at q = (1/11, 0, 0), ×6, 12 cm⁻¹, 1.8 km/s, 20 ps, 2.2%; branch 1 at q = (0, 0, 1/5), ×2, 14 cm⁻¹, 1.9 km/s, 36 ps, 1.8%. The modes nearest Γ also stand for the longer waves that the mesh misses, so their shares, and those of the lowest frequencies, depend on the mesh. The four-phonon rates are sampled at random, so the lifetime and share of a mode that is scattered mostly that way can be far off.", "It would be 38% higher without four-phonon scattering, 1% higher with one isotope of each element, and the same by relaxation times, which treat every collision as resisting the flow. Tunnelling between modes gives 21% of it, or 0.25 W/(m K), which is left out of the shares of the heat above. Our own correction for the longest sound waves, which phono3py's mesh samples poorly, gives 12% of the conductivity. In grains of 100 nm, whose walls scatter every phonon, it is 1.05 W/(m K), or 88% as much. Of the heat in those grains, tunnelling aside, half is carried below 47 cm⁻¹ and nine tenths below 140, and the lowest three branches carry 60%. With the bulk crystal's tunnelling, the conductivity within such a grain is 0.78 W/(m K) along a, 0.78 along b and 1.57 along c. Tunnelling isn't calculated again for the mean values without four-phonon scattering, with one isotope of each element and in grains, but is held at 0.25 W/(m K).", "By the fitted force constants, the lowest optical mode at Γ is 65 cm⁻¹, moving the atoms mostly perpendicular to c, with 71% of its kinetic energy on Cd and 23% on O; and the lowest mode of the waves that double the cell, at A, is 34 cm⁻¹, moving the atoms mostly perpendicular to c, with 39% of its kinetic energy on Cd, 33% on Rb and 17% on O. Under 40 cm⁻¹ the fit can be off by tens of cm⁻¹, and can hide a weak instability.", "At 300 K its phonons are strongly damped. Heat then also shifts their frequencies, which is left out, and can change the value by a third or more. The widths and the four-phonon share may be too high, and the conductivity too low, since the crystal has stiff bonds, with phonons up to 1516 cm⁻¹, and where such bonds swing, as in a molecular ion, this method can overstate four-phonon scattering.", "A separate calculation of its harmonic spectrum, by frozen waves, found no imaginary mode at its own wavevectors."]}, "run_times": {"this_property": ["Drawing of randomly displaced supercells: 2 s on 4 vCPUs (AMD EPYC).", "r²SCAN single point, 68 runs: from 8 s (56 atoms, 6 k-points) to 22 s (70 atoms, 2×2×2 k-mesh) on 16 vCPUs (AMD EPYC), summing to 14 min.", "r²SCAN single point, 22 runs: from 17 s (42 atoms, 6 k-points) to 29 s (70 atoms, 3 k-points) on 4 vCPUs (AMD EPYC), summing to 8.4 min.", "r²SCAN DFPT permittivity and Born charges with their ground state (14 atoms, 75 k-points, further k-points of its own for the field's response): 12 s on 16 vCPUs (AMD EPYC).", "phono3py and FourPhonon, phonon Boltzmann transport with three-phonon scattering and randomly sampled four-phonon processes, after a fit of force constants to given forces (14 atoms, 605 three-phonon q-points): 2.3 min on 16 vCPUs (AMD EPYC).", "Together these used 5.1 vCPU-hours."]}}